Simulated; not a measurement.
{"formula": "YTi2Al5", "space_group": "I4/mmm", "property": "orbital make-up of the electronic states", "method": {"name": "r²SCAN, with Löwdin's projections of the states", "program": "our DFT code", "known_error": "In our tests on 61 crystals, our DFT code and VASP agreed within 0.05 eV on a centre and 1 point on a share nine times in ten, but another choice of orbitals often changes a share by 10 to 60% of itself, and typically moves a centre by 0.1 eV, or by 0.3 for an early metal's d and 0.7 for a metal's p."}, "notes": ["Our DFT code projects the states on free atoms' orbitals, made orthogonal by Löwdin's method, and our own script averages over energy, so counts and shares are approximate.", "A shell's centre is the mean energy of the middle 80% of its filled states, over all its element's atoms, and its marks are the means around their 10% and 90% points. Its count includes its share of the bonds, so a formally empty shell has one too.", "Energies are from the Fermi level, and states are counted down to −17 eV. A shell may have gaps between its marks, so its centre is a mean and needn't be a level. Weight in a distant band can pull a mark far out, and the centre too.", "Densities of states are of both spins, and are converged to about 5%, except beside narrow peaks and in dips. Those at the Fermi level are averaged over about 0.1 eV, so beside a steep edge they take in its tail.", "The rest of the states lies in shells that aren't named, such as most elements' outer s, or in no orbital, as between the atoms. Most metals' empty p shells aren't projected on, so their neighbours' counts and shares take in part of that weight.", "The d shell of Y is wide enough to take in part of the neighbours' states, so its weight in the filled states and at the Fermi level can be too high."], "caution": "The crystal's structure or ground state is in some doubt; see the notes after the results.", "structure": {"cell": {"a": 4.096, "c": 16.853}, "sites": [["Y", "2a", 0, 0, 0], ["Ti", "4e", 0, 0, 0.2427], ["Al", "2b", 0, 0, 0.5], ["Al", "8g", 0, 0.5, 0.1334]], "relaxed_in": "r²SCAN", "starting_structure": "a calculated one from the Alexandria database"}, "values": {"filled_shells": {"Y 4d": {"electrons_per_atom": 2.7, "centre_eV": -2.22, "lower_mark_eV": -5.6, "upper_mark_eV": -0.5}, "Ti 3d": {"electrons_per_atom": 3.0, "centre_eV": -1.4, "lower_mark_eV": -3.8, "upper_mark_eV": -0.3}, "Al 3p": {"electrons_per_atom": 2.2, "centre_eV": -2.91, "lower_mark_eV": -6.7, "upper_mark_eV": -0.8}}, "states_at_the_fermi_level_per_eV_per_atom": 0.46, "mean_states_per_eV_per_atom_in_ranges_from_the_fermi_level": {"−1.5 to 0 eV": 0.67, "−0.3 to 0 eV": 0.46, "0 to 0.3 eV": 0.53, "0 to 1.5 eV": 0.51}, "shares_at_the_fermi_level_percent": {"Ti 3d": 59, "Al 3p": 23, "Y 4d": 12, "the rest": 7}, "states_at_the_fermi_level_per_eV_per_atom_of_its_element": {"Y 4d": 0.43, "Ti 3d": 1.08, "Al 3p": 0.16}}, "ground_state": {"method": "r²SCAN", "program": "our DFT code", "energy_above_hull_meV_per_atom": 76, "magnetic_order": "antiferromagnetic", "kind_of_order_is_decided_in_this_method": false}, "notes_on_the_results": {"notes": ["Within 1.5 eV of the Fermi level the density of states, per eV and atom and averaged over about 0.1 eV, is highest (0.95) at −0.95 eV. It stays above half of that from −2.38 to −0.18 eV, which reaches beyond those 1.5 eV. Within 1.5 eV of the Fermi level it is lowest (0.33) at +1.00 eV.", "The remaining notes are on the crystal's structure and ground state.", "The magnetic order is undecided, since the lowest states are too close to rank with confidence. Only some starts reach its moments, and DFT often gives such a metal moments that the real one lacks, so this one's may not be real."]}, "run_times": {"this_property": ["Our DFT code, r²SCAN single point with density of states (16 atoms, 243 k-points, 1,024-point k-mesh for the density of states, spin-polarised): 34 s on 16 vCPUs (AMD EPYC)."]}}